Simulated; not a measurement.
{"material": "amorphous SiO₂/largely crystalline HfO₂ with an oxide layer of U", "family": "dipole layers between amorphous silica and largely crystalline hafnia", "design": {"dopant": "U", "codopant": null, "share": 50}, "added_cations_1e14_per_cm2": {"U": 7.26}, "method": "Learned potentials made this structure. NEP89 quenched the two films, and PET-MAD relaxed them, and then, with every mass set to 25 u, melted the middle of the stack at 5000 K, held it at 3200 K for 4.5 ps, cooled it to 1400 K in 9 ps and then to 100 K, and relaxed it. r²SCAN at 500 eV (PAW, Γ point, dipole correction) then relaxed it for up to 12 steps, towards 0.12 eV/Å. Atoms tagged 0 stayed where the potentials put them, and those tagged 2 moved as one body. The undoped stacks' and crystalline oxides' values were calculated beforehand in the DFT code, with the same PAW files. A threshold shift is the vacuum step of a blank, which is the same stack with a layer of HfO₂, less this stack's.", "check_against_measurements": "This method missed its check: for six elements, differences between mean shifts were 0.32 V off, where 0.25 was allowed and predicting no change gives 0.44. That supports a large change's direction, and not its size. The other quantities are unchecked. No measured shift was compared for U.", "limits": "There is no silicon channel, gate metal or fixed charge, and the layer was put at the interface by hand. The potentials have no explicit long-range electrostatics. PET-MAD's energies favour large dipoles more than r²SCAN's do, so it probably exaggerates differences between layers. The slab's free faces can set its gap. The melt's height is fixed by an assumed volume for each oxide, which the added thickness mostly repeats.", "note": "This is one small glass. Its step scatters from glass to glass by 0.6 to 1.2 V, depending on the layer, so only the mean of many is a prediction. A state's shares are as the DFT code divides it among the atoms, and another division would give other shares.", "zero_of_the_shifts": "The blank only adds HfO₂ to HfO₂, which should shift nothing, yet its vacuum step lies 0.26 ± 0.05 V from that of the stack with no layer, for an unknown cause. So the zero of these shifts is unsure by about that much, and those from the blank were mostly more negative than the measured ones.", "threshold_shift_of_all_cells_V": {"mean": -0.264, "standard_error": 0.067, "cells": 119, "mean_from_the_stack_with_no_layer": -0.005}, "r2SCAN": {"vacuum_step_hafnia_less_silica_eV": -1.481, "slab_gap_eV": 1.733, "highest_filled_state_shares": {"O": 0.74, "Si": 0.0, "Hf": 0.01, "U": 0.24}, "lowest_empty_state_shares": {"O": 0.1, "Si": 0.0, "Hf": 0.0, "U": 0.9}, "threshold_shift_V": 0.597, "largest_force_left_eV_per_angstrom": 1.572, "dopants": {"U": {"effective_coordination_number": 4.06, "oxygen_bond_angstrom": 1.981, "share_of_its_oxygens_on_Si": 0.14, "share_of_its_oxygens_on_Hf": 0.31}}, "Si_O_Si_bridges": 46, "oxygens_on_one_Si": 4, "O_O_bonds": 0}, "structure_from_the_learned_potentials": {"cell_angstrom": [10.5, 10.5, 31.0], "elements": "O Si O O O O Si O O O Si O O Si O O Si Si Si O O Si O O O Si Si O Si O O O Si O O Si Si O O Si O Si O Si O O O O Si Si O O Si O O Si O O Si O O O O O O O Si O O O Si O O O Hf O O O O O Hf O O Hf O O Hf O O O Hf O O O Hf O O O Hf O Hf O O O O O O O O O O O Hf O O Hf Hf Hf O O Hf O O Hf Hf Hf Hf Hf Hf Hf O O O Hf Hf Hf O O O O O O Hf O U U O O O O O U O O O O O U O O O U O O U O O O O O U O U O O O", "tags": "01001000101100110111010010110011010010011000100000010010000101110110111111221222111211221221211221211122211212222211212222212122211111112111121211111111111111111111111111111111", "positions_angstrom": [[7.891, 5.193, 6.592], [9.368, 1.769, 10.635], [6.822, 0.282, 8.322], [1.609, 0.13, 8.272], [1.744, 2.074, 10.482], [0.536, 1.276, 6.151], [8.693, 3.921, 7.256], [8.406, 7.182, 8.293], [3.603, 8.925, 12.054], [0.491, 7.145, 8.186], [8.759, 4.662, 10.388], [7.832, 1.705, 10.131], [2.058, 3.404, 5.642], [9.74, 7.282, 9.232], [9.593, 6.094, 10.382], [7.105, 8.907, 10.127], [4.563, 2.6, 8.531], [2.39, 7.916, 11.778], [3.77, 5.856, 13.648], [7.231, 4.893, 10.956], [5.439, 8.671, 8.025], [10.012, 9.33, 11.461], [3.94, 5.146, 5.504], [1.858, 6.798, 5.913], [2.565, 4.771, 9.804], [4.308, 0.776, 6.202], [5.934, 5.828, 11.399], [3.507, 4.803, 18.018], [6.03, 9.64, 9.176], [7.02, 7.79, 6.119], [6.102, 9.733, 12.411], [3.955, 0.945, 12.442], [7.302, 1.797, 8.588], [9.903, 8.727, 9.944], [4.41, 7.724, 5.758], [0.564, 7.515, 6.589], [7.142, 8.678, 11.74], [9.622, 7.086, 5.962], [4.414, 2.258, 5.453], [2.772, 3.37, 10.63], [10.118, 3.447, 21.565], [1.221, 1.483, 9.075], [6.127, 2.892, 8.628], [3.434, 6.524, 6.239], [5.0, 5.351, 12.656], [3.928, 3.719, 7.576], [5.436, 10.142, 5.845], [4.317, 1.161, 7.794], [8.194, 6.815, 6.713], [3.628, 3.622, 5.987], [8.135, 2.38, 7.304], [2.61, 6.687, 12.838], [0.884, 2.815, 6.571], [3.536, 6.479, 7.849], [10.122, 1.448, 9.237], [1.424, 10.497, 6.651], [8.848, 4.271, 8.817], [2.868, 0.084, 5.914], [5.616, 8.594, 6.408], [9.48, 3.356, 11.141], [0.703, 9.109, 6.332], [6.616, 7.178, 11.967], [2.934, 3.672, 12.163], [4.882, 10.235, 10.163], [10.112, 3.799, 6.483], [4.101, 2.68, 10.035], [3.403, 6.145, 9.471], [1.507, 2.741, 8.088], [4.924, 6.028, 10.115], [8.681, 8.809, 12.257], [4.626, 10.151, 11.794], [2.579, 7.327, 10.257], [1.322, 8.93, 16.292], [1.457, 3.775, 19.9], [10.151, 0.667, 24.017], [8.403, 10.051, 23.73], [10.201, 0.957, 21.89], [6.651, 9.729, 25.542], [8.402, 7.327, 23.538], [8.398, 2.078, 23.531], [10.098, 4.809, 20.026], [4.817, 3.624, 19.838], [6.59, 0.933, 21.852], [4.9, 8.582, 25.119], [10.126, 8.726, 21.5], [1.417, 0.971, 19.969], [1.4, 8.583, 25.123], [1.399, 4.805, 23.733], [3.174, 0.922, 21.854], [4.9, 10.052, 23.728], [8.4, 3.328, 25.117], [7.801, 6.286, 16.491], [8.401, 4.802, 23.731], [4.476, 6.901, 14.75], [8.436, 7.524, 21.383], [3.151, 2.036, 25.486], [3.155, 7.287, 25.495], [4.894, 9.002, 19.856], [6.65, 5.916, 24.022], [6.612, 3.456, 21.655], [10.231, 10.288, 20.138], [7.995, 2.694, 17.086], [4.898, 4.804, 23.731], [6.647, 7.288, 25.49], [6.649, 2.037, 25.484], [3.034, 6.182, 21.874], [2.625, 2.672, 16.757], [4.896, 7.329, 23.535], [6.996, 10.355, 18.052], [4.898, 2.078, 23.531], [10.147, 2.035, 25.49], [1.4, 10.053, 23.73], [3.15, 0.667, 24.016], [1.397, 7.331, 23.54], [0.947, 8.714, 11.984], [8.379, 2.318, 21.41], [8.402, 8.581, 25.121], [3.151, 4.916, 20.274], [3.149, 9.729, 25.543], [1.397, 2.08, 23.533], [4.899, 3.328, 25.116], [10.152, 9.728, 25.546], [10.148, 7.286, 25.499], [1.387, 7.567, 21.387], [10.15, 5.918, 24.024], [1.405, 2.36, 21.434], [1.398, 3.331, 25.119], [6.652, 0.665, 24.015], [3.149, 5.919, 24.023], [6.566, 10.251, 20.084], [6.762, 8.716, 21.485], [3.174, 3.476, 21.726], [5.055, 2.515, 14.355], [6.65, 4.937, 20.247], [4.927, 7.649, 21.405], [4.883, 2.283, 21.454], [6.649, 4.477, 25.544], [6.696, 6.214, 21.898], [8.446, 8.847, 19.509], [4.876, 0.998, 19.884], [8.438, 0.844, 20.06], [10.149, 4.476, 25.547], [3.19, 10.178, 20.123], [3.148, 4.477, 25.546], [4.54, 3.296, 17.592], [1.493, 7.511, 17.751], [3.149, 4.644, 14.548], [1.44, 8.875, 19.705], [5.408, 1.839, 17.159], [8.332, 3.686, 19.815], [8.364, 6.166, 19.9], [3.321, 2.45, 13.889], [10.285, 10.381, 18.024], [10.135, 4.568, 17.919], [1.466, 6.281, 19.721], [6.331, 4.905, 18.18], [3.115, 8.7, 21.607], [0.918, 3.953, 16.096], [2.912, 10.365, 18.039], [3.352, 7.385, 17.606], [8.637, 9.301, 15.715], [1.579, 0.475, 16.727], [10.203, 6.165, 21.775], [5.48, 4.763, 15.916], [8.126, 4.458, 16.919], [1.415, 5.797, 16.241], [0.184, 2.166, 16.336], [9.865, 0.488, 11.551], [10.098, 7.533, 17.782], [2.732, 0.514, 15.229], [8.42, 9.133, 17.482], [4.886, 6.177, 20.063], [5.417, 6.534, 16.556], [1.462, 2.625, 14.103], [9.583, 4.425, 15.365], [6.005, 8.15, 17.132]]}, "structure_after_r2SCAN": {"cell_angstrom": [10.5, 10.5, 31.0], "elements": "O Si O O O O Si O O O Si O O Si O O Si Si Si O O Si O O O Si Si O Si O O O Si O O Si Si O O Si O Si O Si O O O O Si Si O O Si O O Si O O Si O O O O O O O Si O O O Si O O O Hf O O O O O Hf O O Hf O O Hf O O O Hf O O O Hf O O O Hf O Hf O O O O O O O O O O O Hf O O Hf Hf Hf O O Hf O O Hf Hf Hf Hf Hf Hf Hf O O O Hf Hf Hf O O O O O O Hf O U U O O O O O U O O O O O U O O O U O O U O O O O O U O U O O O", "tags": "01001000101100110111010010110011010010011000100000010010000101110110111111221222111211221221211221211122211212222211212222212122211111112111121211111111111111111111111111111111", "positions_angstrom": [[7.891, 5.193, 6.592], [9.368, 1.758, 10.638], [6.822, 0.282, 8.322], [1.609, 0.13, 8.272], [1.763, 2.065, 10.475], [0.536, 1.276, 6.151], [8.693, 3.921, 7.256], [8.406, 7.182, 8.293], [3.519, 9.101, 12.088], [0.491, 7.145, 8.186], [8.811, 4.653, 10.377], [7.834, 1.71, 10.134], [2.058, 3.404, 5.642], [9.74, 7.282, 9.232], [9.63, 6.09, 10.379], [7.103, 8.902, 10.128], [4.563, 2.6, 8.531], [2.426, 7.959, 11.762], [3.931, 5.919, 13.521], [7.279, 4.861, 10.912], [5.439, 8.671, 8.025], [10.02, 9.315, 11.456], [3.94, 5.146, 5.504], [1.858, 6.798, 5.913], [2.618, 4.821, 9.896], [4.308, 0.776, 6.202], [6.001, 5.81, 11.29], [3.985, 5.048, 17.615], [6.03, 9.64, 9.176], [7.02, 7.79, 6.119], [6.124, 9.66, 12.448], [4.275, 1.089, 12.513], [7.302, 1.797, 8.588], [9.89, 8.732, 9.937], [4.41, 7.724, 5.758], [0.564, 7.515, 6.589], [7.166, 8.642, 11.729], [9.622, 7.086, 5.962], [4.414, 2.258, 5.453], [2.768, 3.366, 10.614], [10.497, 3.527, 21.385], [1.221, 1.483, 9.075], [6.127, 2.892, 8.628], [3.434, 6.524, 6.239], [5.032, 5.265, 12.481], [3.928, 3.719, 7.576], [5.436, 10.142, 5.845], [4.317, 1.161, 7.794], [8.194, 6.815, 6.713], [3.628, 3.622, 5.987], [8.135, 2.38, 7.304], [2.698, 6.672, 12.743], [0.884, 2.815, 6.571], [3.536, 6.479, 7.849], [10.126, 1.446, 9.243], [1.424, 10.497, 6.651], [8.848, 4.271, 8.817], [2.868, 0.084, 5.914], [5.616, 8.594, 6.408], [9.52, 3.343, 11.133], [0.703, 9.109, 6.332], [6.651, 7.136, 11.939], [2.841, 3.522, 12.21], [4.915, 10.259, 10.197], [10.112, 3.799, 6.483], [4.115, 2.709, 10.047], [3.456, 6.186, 9.461], [1.507, 2.741, 8.088], [5.007, 6.059, 10.012], [8.697, 8.783, 12.252], [4.697, 10.181, 11.827], [2.689, 7.409, 10.238], [1.739, 9.364, 16.277], [1.798, 3.864, 19.656], [10.504, 0.756, 23.78], [8.757, 10.14, 23.493], [10.585, 1.034, 21.634], [7.005, 9.818, 25.304], [8.755, 7.416, 23.301], [8.752, 2.166, 23.293], [10.473, 4.908, 19.885], [5.116, 3.677, 19.53], [6.97, 1.031, 21.651], [5.254, 8.67, 24.882], [10.484, 8.787, 21.275], [1.717, 1.07, 19.588], [1.753, 8.672, 24.885], [1.753, 4.893, 23.495], [3.454, 1.011, 21.589], [5.253, 10.141, 23.49], [8.753, 3.417, 24.879], [7.828, 7.049, 16.596], [8.754, 4.891, 23.493], [4.609, 7.092, 14.442], [8.769, 7.612, 21.136], [3.505, 2.125, 25.249], [3.508, 7.376, 25.258], [5.262, 9.032, 19.618], [7.004, 6.005, 23.784], [6.936, 3.534, 21.419], [10.515, 10.343, 19.923], [8.154, 3.262, 16.478], [5.252, 4.893, 23.494], [7.0, 7.377, 25.252], [7.003, 2.125, 25.247], [3.398, 6.264, 21.613], [2.904, 2.817, 16.831], [5.25, 7.417, 23.298], [7.271, 10.34, 17.875], [5.252, 2.166, 23.293], [10.5, 2.124, 25.252], [1.753, 10.142, 23.492], [3.503, 0.756, 23.778], [1.75, 7.419, 23.303], [0.946, 8.672, 11.964], [8.73, 2.406, 21.196], [8.755, 8.669, 24.884], [3.51, 5.008, 19.986], [3.502, 9.818, 25.305], [1.75, 2.169, 23.295], [5.252, 3.417, 24.879], [10.505, 9.816, 25.308], [10.501, 7.374, 25.261], [1.754, 7.659, 21.156], [10.503, 6.007, 23.787], [1.764, 2.424, 21.161], [1.752, 3.42, 24.881], [7.006, 0.754, 23.777], [3.502, 6.008, 23.786], [6.946, 10.29, 19.935], [7.085, 8.788, 21.346], [3.524, 3.572, 21.463], [4.964, 2.507, 15.072], [7.016, 5.003, 20.041], [5.271, 7.7, 21.176], [5.221, 2.38, 21.212], [7.003, 4.566, 25.307], [7.056, 6.29, 21.66], [8.721, 8.92, 19.358], [5.255, 1.006, 19.765], [8.759, 0.943, 19.856], [10.503, 4.565, 25.309], [3.583, 10.256, 19.893], [3.502, 4.566, 25.309], [5.009, 3.498, 17.229], [1.8, 7.717, 17.546], [3.594, 4.665, 14.51], [1.796, 9.002, 19.45], [5.932, 2.025, 17.435], [8.728, 3.772, 19.633], [8.721, 6.231, 19.655], [3.456, 2.498, 13.885], [10.404, 10.41, 17.867], [10.533, 4.732, 17.719], [1.814, 6.387, 19.485], [6.754, 4.958, 17.993], [3.467, 8.788, 21.37], [1.17, 4.203, 16.047], [3.445, 10.671, 17.804], [3.676, 7.704, 17.503], [9.117, 9.399, 15.483], [1.875, 0.832, 16.915], [10.558, 6.246, 21.545], [6.087, 5.239, 15.681], [8.385, 5.03, 16.692], [1.791, 6.112, 16.046], [0.503, 2.157, 16.45], [9.872, 0.473, 11.548], [10.416, 7.6, 17.54], [2.449, 1.064, 14.849], [8.707, 9.209, 17.219], [5.264, 6.232, 19.826], [5.589, 7.009, 16.254], [1.369, 3.407, 14.398], [9.774, 4.994, 15.274], [5.874, 8.811, 16.208]]}, "run_times": ["melt and quench of 2 cells with the learned potential PET-MAD, 64 runs (176 atoms): 2,322 to 5,152 s each on 4 vCPUs (AMD EPYC, Intel Xeon).", "r²SCAN relaxation, 127 runs (176 atoms): 468 to 9,899 s each on 16 vCPUs (AMD EPYC, Intel Xeon).", "HSE06 single point, 4 runs (176 atoms): 691 to 1,403 s each on 16 vCPUs (AMD EPYC, Intel Xeon)."]}